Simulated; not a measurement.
{"formula": "CaSi(PO4)2", "space_group": "C2/m", "property": "shifts of the vibrations at Γ with pressure", "method": {"name": "harmonic modes at Γ, from force constants by perturbation theory in r²SCAN, in cells with 2% less and more volume, with the shape and atoms relaxed", "program": "The DFT code, with our own scripts for the modes and their slopes", "known_error": "In our tests on 14 insulators without moments, half of 62 measured slopes, all under 10 cm⁻¹ per GPa, were met within 0.4, and nine in ten within 1.1."}, "notes": ["A Grüneisen parameter is −d ln ν/d ln V, and a slope is that times the frequency over the bulk modulus, both at zero pressure and 0 K.", "Under 50 cm⁻¹ neither a Grüneisen parameter nor a slope counts as a value, since a small error in the forces can change them much.", "In our tests, two codes' Grüneisen parameters differed by up to 0.15 for lines above 170 cm⁻¹, and mostly by up to 0.4 for those from 90 to 150, and none under 90 was compared. For a line near 90 cm⁻¹ that pressure softens fast, they were −5.9 and −4.4.", "Polar modes are taken at their transverse frequencies.", "The cell's angles change too, so the axes' changes needn't add up to the volume's.", "Wavevectors q are in the reciprocal axes of the conventional cell.", "The remaining notes are on the crystal's structure and ground state.", "The gap in r²SCAN is typically 20 to 30% too narrow, by our tests."], "caution": "Some of these results are doubtful; see the notes after them.", "values": {"highest_mode_slope_cm-1_per_GPa": 3.8, "highest_mode_gruneisen_parameter": 0.27, "least_gruneisen_parameter_of_modes_from_50_cm-1": 0.13, "modes": [{"frequency_cm-1": 43, "symmetry": "Au", "allowed_in": "infrared", "gruneisen_parameter": null, "slope_cm-1_per_GPa": null, "kinetic_energy_and_motion": "Ca 69%, O 28%"}, {"frequency_cm-1": 151, "symmetry": "Bu", "allowed_in": "infrared", "gruneisen_parameter": 1.5, "slope_cm-1_per_GPa": 2.6, "kinetic_energy_and_motion": "Ca 83%"}, {"frequency_cm-1": 152, "symmetry": "Bg", "allowed_in": "Raman", "gruneisen_parameter": 3.0, "slope_cm-1_per_GPa": 5.2, "kinetic_energy_and_motion": "O 100%; turns PO₄ groups"}, {"frequency_cm-1": 207, "symmetry": "Ag", "allowed_in": "Raman", "gruneisen_parameter": 0.85, "slope_cm-1_per_GPa": 2.0, "kinetic_energy_and_motion": "O 74%, P 26%; shifts PO₄ groups"}, {"frequency_cm-1": 209, "symmetry": "Au", "allowed_in": "infrared", "gruneisen_parameter": 1.53, "slope_cm-1_per_GPa": 3.6, "kinetic_energy_and_motion": "O 78%; turns PO₄ groups"}, {"frequency_cm-1": 229, "symmetry": "Bu", "allowed_in": "infrared", "gruneisen_parameter": 2.48, "slope_cm-1_per_GPa": 6.5, "kinetic_energy_and_motion": "Ca 59%, O 35%"}, {"frequency_cm-1": 245, "symmetry": "Bg", "allowed_in": "Raman", "gruneisen_parameter": 1.31, "slope_cm-1_per_GPa": 3.6, "kinetic_energy_and_motion": "O 73%, P 27%; shifts PO₄ groups"}, {"frequency_cm-1": 258, "symmetry": "Ag", "allowed_in": "Raman", "gruneisen_parameter": 1.55, "slope_cm-1_per_GPa": 4.5, "kinetic_energy_and_motion": "O 76%, P 24%; shifts PO₄ groups"}, {"frequency_cm-1": 278, "symmetry": "Bu", "allowed_in": "infrared", "gruneisen_parameter": 2.28, "slope_cm-1_per_GPa": 7.2, "kinetic_energy_and_motion": "O 72%, Ca 24%; turns PO₄ groups"}, {"frequency_cm-1": 307, "symmetry": "Au", "allowed_in": "infrared", "gruneisen_parameter": 0.53, "slope_cm-1_per_GPa": 1.8, "kinetic_energy_and_motion": "O 99%; turns PO₄ groups"}, {"frequency_cm-1": 319, "symmetry": "Bg", "allowed_in": "Raman", "gruneisen_parameter": 1.54, "slope_cm-1_per_GPa": 5.6, "kinetic_energy_and_motion": "O 99%; turns PO₄ groups"}, {"frequency_cm-1": 427, "symmetry": "Ag", "allowed_in": "Raman", "gruneisen_parameter": 0.9, "slope_cm-1_per_GPa": 4.3, "kinetic_energy_and_motion": "O 77%, P 23%"}, {"frequency_cm-1": 427, "symmetry": "Au", "allowed_in": "infrared", "gruneisen_parameter": 0.59, "slope_cm-1_per_GPa": 2.9, "kinetic_energy_and_motion": "Si 49%, O 45%"}, {"frequency_cm-1": 444, "symmetry": "Bu", "allowed_in": "infrared", "gruneisen_parameter": 0.43, "slope_cm-1_per_GPa": 2.2, "kinetic_energy_and_motion": "O 83%, Si 16%; bends PO₄ groups"}, {"frequency_cm-1": 476, "symmetry": "Bu", "allowed_in": "infrared", "gruneisen_parameter": 0.61, "slope_cm-1_per_GPa": 3.3, "kinetic_energy_and_motion": "Si 47%, O 38%"}, {"frequency_cm-1": 496, "symmetry": "Ag", "allowed_in": "Raman", "gruneisen_parameter": 0.58, "slope_cm-1_per_GPa": 3.2, "kinetic_energy_and_motion": "O 100%; bends PO₄ groups"}, {"frequency_cm-1": 511, "symmetry": "Au", "allowed_in": "infrared", "gruneisen_parameter": 0.81, "slope_cm-1_per_GPa": 4.7, "kinetic_energy_and_motion": "O 95%; bends PO₄ groups"}, {"frequency_cm-1": 527, "symmetry": "Bg", "allowed_in": "Raman", "gruneisen_parameter": 0.59, "slope_cm-1_per_GPa": 3.5, "kinetic_energy_and_motion": "O 95%; bends PO₄ groups"}, {"frequency_cm-1": 552, "symmetry": "Bu", "allowed_in": "infrared", "gruneisen_parameter": 0.25, "slope_cm-1_per_GPa": 1.5, "kinetic_energy_and_motion": "O 69%, P 31%; bends PO₄ groups"}, {"frequency_cm-1": 558, "symmetry": "Ag", "allowed_in": "Raman", "gruneisen_parameter": 0.13, "slope_cm-1_per_GPa": 0.8, "kinetic_energy_and_motion": "O 66%, P 34%; bends PO₄ groups"}, {"frequency_cm-1": 588, "symmetry": "Bg", "allowed_in": "Raman", "gruneisen_parameter": 0.33, "slope_cm-1_per_GPa": 2.2, "kinetic_energy_and_motion": "O 70%, P 30%; bends PO₄ groups"}, {"frequency_cm-1": 622, "symmetry": "Bu", "allowed_in": "infrared", "gruneisen_parameter": 0.42, "slope_cm-1_per_GPa": 3.0, "kinetic_energy_and_motion": "Si 70%, O 28%; stretches Si–O"}, {"frequency_cm-1": 630, "symmetry": "Au", "allowed_in": "infrared", "gruneisen_parameter": 0.52, "slope_cm-1_per_GPa": 3.7, "kinetic_energy_and_motion": "O 45%, P 27%, Si 27%; bends PO₄ groups"}, {"frequency_cm-1": 688, "symmetry": "Ag", "allowed_in": "Raman", "gruneisen_parameter": 0.48, "slope_cm-1_per_GPa": 3.7, "kinetic_energy_and_motion": "O 85%, P 15%; bends PO₄ groups"}, {"frequency_cm-1": 733, "symmetry": "Bu", "allowed_in": "infrared", "gruneisen_parameter": 0.47, "slope_cm-1_per_GPa": 3.9, "kinetic_energy_and_motion": "O 43%, Si 30%, P 27%; bends PO₄ groups"}, {"frequency_cm-1": 944, "symmetry": "Bg", "allowed_in": "Raman", "gruneisen_parameter": 0.48, "slope_cm-1_per_GPa": 5.2, "kinetic_energy_and_motion": "O 64%, P 36%; stretches P–O antisymmetrically"}, {"frequency_cm-1": 976, "symmetry": "Au", "allowed_in": "infrared", "gruneisen_parameter": 0.4, "slope_cm-1_per_GPa": 4.4, "kinetic_energy_and_motion": "O 61%, P 39%; stretches P–O antisymmetrically"}, {"frequency_cm-1": 1001, "symmetry": "Ag", "allowed_in": "Raman", "gruneisen_parameter": 0.38, "slope_cm-1_per_GPa": 4.3, "kinetic_energy_and_motion": "O 74%, P 26%; stretches P–O antisymmetrically"}, {"frequency_cm-1": 1013, "symmetry": "Bu", "allowed_in": "infrared", "gruneisen_parameter": 0.39, "slope_cm-1_per_GPa": 4.5, "kinetic_energy_and_motion": "O 84%; stretches P–O"}, {"frequency_cm-1": 1083, "symmetry": "Ag", "allowed_in": "Raman", "gruneisen_parameter": 0.17, "slope_cm-1_per_GPa": 2.0, "kinetic_energy_and_motion": "O 90%; stretches P–O"}, {"frequency_cm-1": 1109, "symmetry": "Bu", "allowed_in": "infrared", "gruneisen_parameter": 0.21, "slope_cm-1_per_GPa": 2.7, "kinetic_energy_and_motion": "O 76%, P 21%; stretches P–O"}, {"frequency_cm-1": 1157, "symmetry": "Bu", "allowed_in": "infrared", "gruneisen_parameter": 0.26, "slope_cm-1_per_GPa": 3.4, "kinetic_energy_and_motion": "O 65%, P 35%; stretches P–O antisymmetrically"}, {"frequency_cm-1": 1236, "symmetry": "Ag", "allowed_in": "Raman", "gruneisen_parameter": 0.27, "slope_cm-1_per_GPa": 3.8, "kinetic_energy_and_motion": "O 58%, P 42%; stretches P–O antisymmetrically"}], "bulk_modulus_GPa": 88, "percent_change_of_axes_for_1_percent_of_volume": {"a": 0.39, "b": 0.1, "c": 0.5}}, "structure": {"cell": {"a": 7.652, "b": 4.995, "c": 6.903, "beta": 93.08}, "sites": [["Ca", "2a", 0, 0, 0], ["Si", "2c", 0, 0, 0.5], ["P", "4i", 0.3628, 0, 0.7119], ["O", "4i", 0.2223, 0, 0.5475], ["O", "4i", 0.3015, 0, 0.9148], ["O", "8j", 0.0217, 0.2465, 0.313]], "relaxed_in": "r²SCAN", "starting_structure": "a calculated one from the Open Quantum Materials Database"}, "ground_state": {"method": "r²SCAN", "program": "dft", "energy_above_hull_meV_per_atom": 17, "magnetic_order": "none"}, "notes_on_the_results": {"notes": ["Its harmonic spectrum, by frozen waves, has a mode of 82i cm⁻¹ at q = (1/2, 0, −1/2), so the crystal may distort at 0 K, and all of this is for the undistorted structure."]}, "run_times": {"this_property": ["r²SCAN relaxation in a fixed cell, 7 runs (12 atoms, 288 k-points): from 7 s (2 steps) to 17 s (6 steps) on 16 vCPUs (AMD EPYC), summing to 81 s.", "r²SCAN DFPT Γ-point phonons with their ground state, 3 runs (12 atoms, 75 k-points): 14 to 20 s each on 16 vCPUs (Intel Xeon), summing to 48 s.", "Together these used 34 vCPU-minutes."]}}